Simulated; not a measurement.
{"formula": "MnVF5", "space_group": "Immm", "property": "effective masses", "method": {"name": "r²SCAN+U without spin–orbit coupling or phonons, as the bare bands' conductivity masses, averaged over each edge's carriers at 300 K", "program": "The DFT code and BoltzTraP2 26.3.1"}, "notes": ["A carrier's mass is the harmonic mean over directions.", "The distance to the next band is the least at one k-point, among the states within 0.1 eV of the edge.", "The moments are held in their order, which a real crystal may have lost at 300 K. Another order, even of nearly the same energy, can halve or double a heavy mass.", "Values are capped at 50 mₑ. A heavier mass is only rough, and the interpolation's noise can make it far too light.", "These masses can depend strongly on the U, and with the same U two codes differed by a quarter in one of our tests. Real carriers in such a crystal may hop as small polarons, which are left out.", "The remaining notes are on the crystal's structure and ground state.", "In our tests on five chlorides and bromides, the gap in r²SCAN with a U was up to 1.5 eV too narrow. We have tested no fluoride, whose gap may be several eV too narrow.", "r²SCAN+U can choose the wrong magnetic order, or give one to a crystal that really has none."], "caution": "Some of these results are doubtful; see the notes after them.", "structure": {"cell": {"a": 3.835, "b": 6.387, "c": 7.829}, "sites": [["Mn", "2a", 0, 0, 0], ["V", "2c", 0.5, 0.5, 0], ["F", "2d", 0.5, 0, 0.5], ["F", "4h", 0, 0.3038, 0.5], ["F", "4i", 0, 0, 0.2553]], "relaxed_in": "r²SCAN+U (U = 1.7 eV on Mn and 1 eV on V)", "starting_structure": "a calculated one from the Alexandria database"}, "values": {"electron_mass_mₑ": "over 50", "electron_masses_by_direction_mₑ": {"along c": 19, "along a": "over 50", "along b": "over 50"}, "electron_density_of_states_mass_mₑ": 31, "effective_density_of_conduction_states_at_300_K_per_cm3": 4.2e+21, "distance_to_the_next_conduction_band_of_its_spin_eV": 1.18, "hole_mass_mₑ": 19, "hole_masses_by_direction_mₑ": {"along c": 7.0, "along a": "over 50", "along b": "over 50"}, "hole_density_of_states_mass_mₑ": 19, "effective_density_of_valence_states_at_300_K_per_cm3": 2.1e+21, "distance_to_the_next_valence_band_of_its_spin_eV": 0.04}, "ground_state": {"method": "r²SCAN+U", "program": "dft", "energy_above_hull_meV_per_atom": 38, "magnetic_order": "antiferromagnetic"}, "notes_on_the_results": {"notes": ["Electrons: 18.6 mₑ along c, 290 along a and 480 along b, with a harmonic mean of 51. Their density-of-states mass, with all bands and valleys, is 30.6 mₑ. At the edge's own wavevector, the next band of its spin lies 1.32 eV higher. Among the states within 0.1 eV of the edge, that vertical distance falls to about 1.18 eV.", "Holes: 7.01 mₑ along c, 76 along a and 360 along b, with a harmonic mean of 18.9. Their density-of-states mass, with all bands and valleys, is 19.1 mₑ. At the edge's own wavevector, the next band of its spin lies 0.22 eV lower. Among the states within 0.1 eV of the edge, that vertical distance falls to about 0.04 eV.", "The gap of these bands, 1.75 eV, is well under HSE06's, 3.61, but HSE06 can overstate the gaps of such compounds, so either may be the nearer.", "The magnetic cell is twice as large as the crystal's primitive cell. That folds the bands, so the next band can be the same one, brought from another wavevector.", "The remaining notes are on the crystal's structure and ground state.", "Another structure of this formula, one built by analogy in space group C2/c, lies 32 meV per atom below the crystal."], "on_the_method": {"known_error": "We have no test on magnets or on bands as narrow as its electrons' and holes', whose masses depend strongly on the functional and the U, and whose real carriers often hop as small polarons."}}, "run_times": {"this_property": ["r²SCAN+U single point with band energies, 4 runs (14 atoms, 288 k-points, spin-polarised): from 20 s (bands at 89 k-points) to 31 s (bands at 320 k-points) on 16 vCPUs (AMD EPYC), summing to 1.7 min.", "BoltzTraP2, band interpolation and Boltzmann transport (14 atoms, 6 bands, 175 irreducible k-points): 6 s on 4 vCPUs (AMD EPYC).", "Together these used 27 vCPU-minutes."]}}